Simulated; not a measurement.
{"formula": "Ca3CuAu6Ge4", "space_group": "Imm2", "property": "Mössbauer parameters", "of": {"nucleus": "197Au"}, "method": {"name": "r²SCAN", "program": "dft", "known_error": "Those of linear gold(I) were 11 to 38% too small, and those of square-planar gold(III) up to 1.9 mm/s off, most of all where the measured one is near zero."}, "notes": ["Spin–orbit coupling is left out, which can move the gradients at and beside Au. In our tests it moved some heavy elements' by next to nothing, and Bi's in Bi₂Se₃ by over half.", "Where the asymmetry is near 1, the signs and Vzz's axis say little.", "The line was fitted to shifts from −1.47 to +2.45 mm/s, so one outside that range may be further off."], "values": {"sites": {"Au1": {"isomer_shift_mm_per_s": null, "quadrupole_splitting_mm_per_s": 0.71, "Vzz_1e21_V_per_m2": 6.07, "asymmetry": 0.81, "Vzz_axis": "along b"}, "Au2": {"isomer_shift_mm_per_s": null, "quadrupole_splitting_mm_per_s": -1.3, "Vzz_1e21_V_per_m2": -12.3, "asymmetry": 0.14, "Vzz_axis": "along a"}, "Au3": {"isomer_shift_mm_per_s": null, "quadrupole_splitting_mm_per_s": 3.63, "Vzz_1e21_V_per_m2": 33.6, "asymmetry": 0.34, "Vzz_axis": "at 80° to its shortest bond (to Ge)"}, "Au4": {"isomer_shift_mm_per_s": null, "quadrupole_splitting_mm_per_s": 3.34, "Vzz_1e21_V_per_m2": 31.1, "asymmetry": 0.25, "Vzz_axis": "at 80° to its shortest bond (to Ge)"}}}, "structure": {"cell": {"a": 4.438, "b": 13.178, "c": 9.333}, "sites": [["Ca", "2a", 0, 0, 0], ["Ca", "4d", 0, 0.2974, 0.0014], ["Cu", "2a", 0, 0, 0.5102], ["Au", "2b", 0, 0.5, 0.164], ["Au", "2b", 0, 0.5, 0.8467], ["Au", "4d", 0, 0.1269, 0.271], ["Au", "4d", 0, 0.3487, 0.3801], ["Ge", "4d", 0, 0.1337, 0.7205], ["Ge", "4d", 0, 0.3266, 0.6517]], "relaxed_in": "r²SCAN", "starting_structure": "a calculated one, made by putting other elements into a structure from the Materials Project or the Crystallography Open Database and relaxing it with the learned potential PET-OMat"}, "ground_state": {"method": "r²SCAN", "program": "dft", "energy_above_hull_meV_per_atom": 22, "magnetic_order": "none"}, "notes_on_the_results": {"notes": ["The parameters are for atoms at rest. Velocities are for the γ ray of 77.3 keV. The splitting has the sign of eQVzz, for the ground level's tabulated quadrupole moment Q of +547 mb (Stone, IAEA, INDC(NDS)-0833, 2021). A site's number counts its element's sites in the structure's order.", "At Au1 the isomer shift comes out as +1.34 mm/s.", "At Au2 the isomer shift comes out as +1.58 mm/s.", "At Au3 the isomer shift comes out as +3.20 mm/s.", "At Au4 the isomer shift comes out as +3.71 mm/s.", "By Löwdin's projections in the DFT code, Au2's d orbitals hold 9.70 electrons, and dxy + dx²−y² − (dxz + dyz)/2 − dz² is +0.01, with z along the axis of Vzz; Au3's d orbitals hold 9.66 electrons, and dxy + dx²−y² − (dxz + dyz)/2 − dz² is −0.06, with z along the axis of Vzz; Au4's d orbitals hold 9.64 electrons, and dxy + dx²−y² − (dxz + dyz)/2 − dz² is −0.07, with z along the axis of Vzz. These counts move charge from anions to cations, so they compare only between sites with like neighbours, and to about 0.03 electron. A positive imbalance makes Vzz more positive, but uneven p orbitals, which aren't counted, often outweigh it.", "The isomer shift is against a source in Pt, from the density at the nucleus by a straight line that is fitted to the measured shifts of 12 sites. It misses those by nearly a fifth of their range, so the shift isn't given as a value."]}, "run_times": {"this_property": ["r²SCAN single point with electric field gradients (14 atoms, 675 k-points): 2.8 min on 4 vCPUs (Intel Xeon).", "r²SCAN single point with electric field gradients on a coarser k-mesh as a check (14 atoms, 324 k-points): 70 s on 4 vCPUs (Intel Xeon).", "r²SCAN single point (14 atoms, 324 k-points): 28 s on 16 vCPUs (AMD EPYC).", "Together these used 23 vCPU-minutes."]}}